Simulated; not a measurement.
{"material": "amorphous Al₀.₇Si₀.₃N₁.₁ on 4H-SiC", "family": "amorphous insulators on GaN and silicon carbide", "design": {"channel": "4H-SiC", "host": "Al", "guest": "Si", "share": 0.3, "nitrogen": 1}, "what": "one cell of amorphous Al₀.₇Si₀.₃N₁.₁", "formula": "Al49N77Si21", "method": "Quenched from the melt with the learned potential PET-MAD, which also gave the vibrations, and relaxed with its cell in r²SCAN (our DFT code). The gap with vibrations is from one snapshot, so its difference from the gap at rest is noisy. A gap is at Γ. It passes over one filled level for every 20 anions, and up to as many empty ones that are spread over fewer than ten atoms. Our DFT code is version 0.2.0, and VASP is version 6.6.1, in our patched build r10. PET-MAD gives forces in two ways, as the gradient of its energy and by a quicker direct prediction, which needn't agree with it. This cell was quenched with the gradient, and the glasses in the method's own check against measurements with the direct forces. The optical permittivity is from r²SCAN in VASP.", "check_against_measurements": {"summary": "Barriers for holes were compared with 18 photoemission values from three groups, mostly of simple oxides on GaN. A change of insulator within one group's values was 0.63 eV off, against 1.03 eV for predicting no change, but among the metal oxides alone it was hardly better than predicting no change. Barriers for electrons failed the same check (1.6 eV off, no better than no change), and oxynitrides, the interface's own dipole and the other properties are unchecked.", "properties": {"barrier for holes": {"bar": "missed, with an error in a change of 0.63 eV, where 0.5 was allowed and predicting no change gives 1.03", "least_change_taken_as_resolved": "0.65 eV"}}, "failed": {"barrier for electrons": "an error in a change of 1.63 eV, against a bar of 0.50 and 1.60 for predicting no change"}}, "known_limit": "Against 12 measured cases on GaN and SiC, ten of this method's conduction edges were within about 0.8 eV, as often high as low. MgO's was about 3 eV too low, and that of an oxide of Al and Ti 1.5 eV too high. So a change in the barrier for electrons between insulators was no better than predicting none.", "caveats": ["By our own rule, a cell is partly crystallised if its cations' strongest Bragg peak is over half a perfect crystal's. Glassy ones have 0.15 to 0.4 of it, and some lie between.", "The hybrid's gaps of these glasses can miss those of real films by about 2 eV either way. Silica's is 9.9 eV against a measured 8.9 (Afanas'ev and Stesmans, 2000), and MgO's barriers on GaN are 2.3 eV for holes and 0.1 for electrons, against a measured 1.2 and 2.8 (Supardan and colleagues, 2019)."], "quench_ps": 13.8, "partly_crystallised": false, "density_g_cm3": 3.008, "optical_permittivity_zz": 4.174, "gap_ev": {"r2scan": 3.094, "hse06": 3.886, "dielectric_dependent_pbe0": 4.537, "dielectric_dependent_pbe0_with_vibrations": 4.25}, "cations": {"Al": {"anions_around": 4.082, "median_bond_angstrom": 1.912}, "Si": {"anions_around": 4.0, "median_bond_angstrom": 1.739}}, "largest_force_left_ev_angstrom": 0.039, "structure_from_learned_potential": {"lattice_angstrom": [[11.83, 0.0, 0.0], [0.0, 11.83, 0.0], [0.0, 0.0, 11.83]], "sites_fractional": [["Si", 0.8582, 0.613, 0.6539], ["Al", 0.4626, 0.4651, 0.5474], ["N", 0.3325, 0.7324, 0.7745], ["N", 0.2571, 0.1497, 0.0178], ["N", 0.4595, 0.5925, 0.656], ["N", 0.8843, 0.9412, 0.1423], ["N", 0.506, 0.978, 0.8333], ["N", 0.3446, 0.1192, 0.7763], ["N", 0.9669, 0.9704, 0.5405], ["Al", 0.9527, 0.1191, 0.9962], ["Al", 0.3145, 0.2199, 0.8912], ["Al", 0.8121, 0.5672, 0.2482], ["N", 0.714, 0.9453, 0.7484], ["Al", 0.4601, 0.3987, 0.8106], ["Al", 0.0372, 0.9727, 0.8562], ["Al", 0.7108, 0.434, 0.7924], ["N", 0.8969, 0.1829, 0.307], ["N", 0.3838, 0.4502, 0.0689], ["N", 0.6651, 0.5031, 0.2674], ["Si", 0.3839, 0.5952, 0.1007], ["N", 0.9871, 0.7752, 0.3798], ["N", 0.1585, 0.3932, 0.5647], ["Si", 0.8573, 0.2238, 0.4427], ["N", 0.3986, 0.1734, 0.4427], ["Al", 0.267, 0.339, 0.6565], ["Al", 0.0648, 0.4882, 0.6564], ["N", 0.9148, 0.6088, 0.7809], ["N", 0.06, 0.4123, 0.3857], ["Al", 0.4225, 0.2934, 0.3413], ["Al", 0.3709, 0.1, 0.1201], ["Al", 0.5517, 0.1182, 0.4498], ["N", 0.2618, 0.6194, 0.0209], ["N", 0.0342, 0.2283, 0.9388], ["Si", 0.2617, 0.1283, 0.4622], ["Al", 0.6222, 0.6241, 0.9481], ["Al", 0.5256, 0.7248, 0.2098], ["Si", 0.222, 0.0042, 1.0], ["Al", 0.0614, 0.1596, 0.2893], ["N", 0.5799, 0.5007, 0.8398], ["Al", 0.8269, 0.9884, 0.4764], ["N", 0.5808, 0.2484, 0.3442], ["Al", 0.2742, 0.8109, 0.1599], ["Al", 0.6393, 0.49, 0.1156], ["Al", 0.8254, 0.0838, 0.1996], ["N", 0.6832, 0.9229, 0.0012], ["Al", 0.0749, 0.941, 0.4173], ["Al", 0.9146, 0.4673, 0.4256], ["Al", 0.2073, 0.4776, 0.4343], ["N", 0.5524, 0.9641, 0.4317], ["Si", 0.3682, 0.9791, 0.7939], ["Al", 0.7375, 0.2668, 0.9835], ["N", 0.5176, 0.0804, 0.0673], ["Si", 0.0478, 0.4292, 0.241], ["N", 0.7169, 0.5659, 0.6704], ["Al", 0.4324, 0.7637, 0.6585], ["Al", 0.3628, 0.6416, 0.3735], ["Al", 0.5174, 0.8186, 0.4667], ["Al", 0.4207, 0.1895, 0.6226], ["N", 0.1096, 0.5506, 0.2127], ["N", 0.2533, 0.9356, 0.873], ["Si", 0.2787, 0.484, 0.9662], ["N", 0.814, 0.3751, 0.8925], ["N", 0.7632, 0.1259, 0.494], ["N", 0.3337, 0.4853, 0.8337], ["Al", 0.7361, 0.4393, 0.5667], ["N", 0.6063, 0.4742, 0.4802], ["Si", 0.0978, 0.3279, 0.863], ["N", 0.7362, 0.333, 0.677], ["Al", 0.6203, 0.8783, 0.8682], ["Al", 0.9759, 0.1042, 0.6306], ["N", 0.1953, 0.5837, 0.6674], ["N", 0.8505, 0.1421, 0.7212], ["N", 0.3625, 0.7707, 0.504], ["N", 0.2962, 0.9563, 0.1171], ["N", 0.3795, 0.9305, 0.655], ["Si", 0.0905, 0.298, 0.4775], ["N", 0.2071, 0.2744, 0.7867], ["Si", 0.8564, 0.6613, 0.0472], ["N", 0.8001, 0.3591, 0.4401], ["Al", 0.2024, 0.8161, 0.7765], ["Al", 0.6445, 0.9329, 0.3162], ["N", 0.5721, 0.8651, 0.1973], ["N", 0.6873, 0.1549, 0.8818], ["N", 0.17, 0.3933, 0.9738], ["Si", 0.3189, 0.5948, 0.7431], ["N", 0.5305, 0.6217, 0.0814], ["Al", 0.0978, 0.6818, 0.3018], ["N", 0.9876, 0.6045, 0.9909], ["N", 0.0626, 0.0068, 0.279], ["N", 0.4262, 0.3487, 0.6563], ["Si", 0.8557, 0.7478, 0.448], ["N", 0.9312, 0.521, 0.5706], ["N", 0.0863, 0.064, 0.7348], ["N", 0.043, 0.8278, 0.7956], ["N", 0.5636, 0.1251, 0.616], ["N", 0.0653, 0.2891, 0.1846], ["N", 0.841, 0.1937, 0.0835], ["N", 0.4547, 0.2769, 0.9234], ["N", 0.2024, 0.6328, 0.4121], ["Si", 0.7794, 0.0598, 0.8185], ["N", 0.6252, 0.7234, 0.8206], ["Al", 0.6624, 0.3733, 0.3647], ["N", 0.857, 0.7784, 0.9621], ["Al", 0.9644, 0.7189, 0.8711], ["N", 0.3664, 0.6922, 0.2169], ["Al", 0.5559, 0.9728, 0.6633], ["Al", 0.1402, 0.2613, 0.0529], ["Si", 0.6065, 0.9735, 0.1115], ["N", 0.2265, 0.9869, 0.4578], ["N", 0.3679, 0.4591, 0.4128], ["N", 0.077, 0.9988, 0.0109], ["N", 0.4179, 0.2438, 0.1832], ["Al", 0.7106, 0.1825, 0.6363], ["N", 0.1659, 0.2092, 0.3913], ["N", 0.7847, 0.8693, 0.3827], ["N", 0.7457, 0.569, 0.0272], ["N", 0.6757, 0.0577, 0.2179], ["N", 0.8582, 0.696, 0.1849], ["Si", 0.2836, 0.8945, 0.5493], ["N", 0.9752, 0.2305, 0.533], ["Al", 0.8746, 0.2965, 0.7628], ["N", 0.6147, 0.3309, 0.0867], ["Al", 0.2144, 0.6886, 0.5546], ["N", 0.1643, 0.8262, 0.607], ["Al", 0.5804, 0.1913, 0.1938], ["N", 0.8995, 0.4399, 0.2354], ["Al", 0.5419, 0.1185, 0.9145], ["Al", 0.7165, 0.803, 0.6835], ["Al", 0.8819, 0.8284, 0.2552], ["N", 0.7902, 0.6204, 0.4053], ["N", 0.0073, 0.3978, 0.7766], ["N", 0.2544, 0.1826, 0.5969], ["Al", 0.0558, 0.9268, 0.149], ["Si", 0.6417, 0.5856, 0.3897], ["N", 0.8579, 0.7557, 0.6004], ["Al", 0.9265, 0.4933, 0.8863], ["Si", 0.5871, 0.6062, 0.7333], ["Si", 0.205, 0.1393, 0.7234], ["N", 0.8829, 0.0069, 0.909], ["Al", 0.1148, 0.6316, 0.0829], ["Al", 0.0098, 0.8502, 0.6384], ["N", 0.5424, 0.6882, 0.3697], ["Si", 0.8258, 0.9074, 0.0078], ["Al", 0.9022, 0.2911, 0.188], ["Si", 0.4638, 0.3281, 0.0653], ["N", 0.122, 0.7776, 0.1681], ["N", 0.5786, 0.8129, 0.6128]]}, "structure_after_r2scan": {"lattice_angstrom": [[11.791, -0.017, 0.047], [-0.017, 11.65, -0.085], [0.047, -0.085, 12.02]], "sites_fractional": [["Si", 0.8587, 0.6134, 0.6549], ["Al", 0.4624, 0.4655, 0.5482], ["N", 0.3315, 0.7351, 0.7724], ["N", 0.2572, 0.1517, 0.0165], ["N", 0.4607, 0.5931, 0.6589], ["N", 0.8835, 0.9419, 0.1411], ["N", 0.5043, 0.9785, 0.8336], ["N", 0.3432, 0.1198, 0.7753], ["N", 0.9673, 0.9693, 0.5391], ["Al", 0.9524, 0.1214, 0.9975], ["Al", 0.3135, 0.2204, 0.8903], ["Al", 0.8147, 0.5674, 0.2515], ["N", 0.713, 0.9457, 0.7508], ["Al", 0.4595, 0.3972, 0.8112], ["Al", 0.0379, 0.9754, 0.8558], ["Al", 0.712, 0.4344, 0.7912], ["N", 0.8966, 0.1812, 0.3071], ["N", 0.3802, 0.4497, 0.07], ["N", 0.6668, 0.5039, 0.2682], ["Si", 0.3835, 0.595, 0.1049], ["N", 0.9895, 0.7755, 0.3796], ["N", 0.1592, 0.3896, 0.5623], ["Si", 0.857, 0.2237, 0.4418], ["N", 0.3994, 0.174, 0.4447], ["Al", 0.266, 0.3391, 0.6551], ["Al", 0.0661, 0.4849, 0.6544], ["N", 0.9085, 0.6101, 0.7823], ["N", 0.0618, 0.412, 0.3862], ["Al", 0.4225, 0.2936, 0.3432], ["Al", 0.3693, 0.1004, 0.1188], ["Al", 0.5528, 0.1175, 0.449], ["N", 0.2638, 0.6254, 0.0258], ["N", 0.0345, 0.2304, 0.9389], ["Si", 0.2624, 0.1263, 0.4623], ["Al", 0.6214, 0.6235, 0.9491], ["Al", 0.5256, 0.723, 0.2124], ["Si", 0.2204, 0.0042, 0.9984], ["Al", 0.062, 0.157, 0.2885], ["N", 0.5805, 0.4996, 0.8392], ["Al", 0.829, 0.989, 0.4729], ["N", 0.5808, 0.2479, 0.3435], ["Al", 0.2728, 0.8064, 0.1541], ["Al", 0.6392, 0.4928, 0.1178], ["Al", 0.8238, 0.0842, 0.1979], ["N", 0.6828, 0.9245, 0.9998], ["Al", 0.0745, 0.9365, 0.4152], ["Al", 0.9154, 0.4701, 0.4272], ["Al", 0.2089, 0.4748, 0.4351], ["N", 0.5506, 0.9634, 0.4235], ["Si", 0.3663, 0.9788, 0.7935], ["Al", 0.7379, 0.2696, 0.9847], ["N", 0.5164, 0.0799, 0.0672], ["Si", 0.0502, 0.4278, 0.2441], ["N", 0.7156, 0.567, 0.6684], ["Al", 0.432, 0.7646, 0.6573], ["Al", 0.364, 0.6426, 0.3764], ["Al", 0.5186, 0.8208, 0.4681], ["Al", 0.4198, 0.1884, 0.6206], ["N", 0.1124, 0.5493, 0.2118], ["N", 0.2497, 0.9367, 0.8714], ["Si", 0.2796, 0.4883, 0.9672], ["N", 0.8135, 0.3753, 0.8902], ["N", 0.7615, 0.1257, 0.4929], ["N", 0.3369, 0.49, 0.8383], ["Al", 0.7326, 0.438, 0.5666], ["N", 0.6063, 0.4754, 0.4797], ["Si", 0.0978, 0.3302, 0.8629], ["N", 0.7371, 0.333, 0.676], ["Al", 0.6199, 0.879, 0.8689], ["Al", 0.9764, 0.1039, 0.6294], ["N", 0.1998, 0.5781, 0.6673], ["N", 0.8494, 0.1402, 0.7198], ["N", 0.3636, 0.7679, 0.5055], ["N", 0.2948, 0.9544, 0.1117], ["N", 0.3766, 0.9304, 0.6557], ["Si", 0.0901, 0.2956, 0.4754], ["N", 0.2081, 0.2778, 0.7862], ["Si", 0.8565, 0.6607, 0.048], ["N", 0.8002, 0.3604, 0.4411], ["Al", 0.1995, 0.8167, 0.7727], ["Al", 0.645, 0.9322, 0.3119], ["N", 0.5748, 0.8625, 0.1937], ["N", 0.6873, 0.1566, 0.8839], ["N", 0.169, 0.3978, 0.9727], ["Si", 0.3217, 0.5946, 0.744], ["N", 0.5298, 0.6197, 0.0837], ["Al", 0.1011, 0.6809, 0.3022], ["N", 0.9879, 0.6029, 0.9887], ["N", 0.0606, 0.002, 0.2797], ["N", 0.4253, 0.3498, 0.6573], ["Si", 0.8581, 0.7493, 0.4477], ["N", 0.9359, 0.5241, 0.571], ["N", 0.0845, 0.0655, 0.7343], ["N", 0.0404, 0.8285, 0.7936], ["N", 0.5636, 0.1241, 0.615], ["N", 0.067, 0.2866, 0.1851], ["N", 0.8406, 0.1961, 0.0849], ["N", 0.4548, 0.2761, 0.9245], ["N", 0.2028, 0.6318, 0.4132], ["Si", 0.7792, 0.0612, 0.8198], ["N", 0.6235, 0.7233, 0.8225], ["Al", 0.6636, 0.3738, 0.3646], ["N", 0.8584, 0.7785, 0.9649], ["Al", 0.9637, 0.7195, 0.8718], ["N", 0.366, 0.6914, 0.2205], ["Al", 0.5572, 0.9746, 0.6709], ["Al", 0.1396, 0.2647, 0.0514], ["Si", 0.6061, 0.9729, 0.1106], ["N", 0.2267, 0.9822, 0.4572], ["N", 0.3697, 0.4584, 0.4141], ["N", 0.0752, 0.9993, 0.0109], ["N", 0.4174, 0.2449, 0.1848], ["Al", 0.7118, 0.1806, 0.6343], ["N", 0.1666, 0.2057, 0.3907], ["N", 0.7865, 0.8694, 0.3796], ["N", 0.7443, 0.5693, 0.0266], ["N", 0.674, 0.0589, 0.2157], ["N", 0.861, 0.6944, 0.1845], ["Si", 0.2826, 0.8926, 0.5505], ["N", 0.9743, 0.2287, 0.5308], ["Al", 0.8741, 0.2958, 0.7622], ["N", 0.6133, 0.3318, 0.0872], ["Al", 0.2151, 0.6848, 0.5558], ["N", 0.1631, 0.8234, 0.6088], ["Al", 0.5792, 0.1927, 0.1937], ["N", 0.9021, 0.4394, 0.2405], ["Al", 0.5418, 0.1193, 0.9179], ["Al", 0.7156, 0.803, 0.6826], ["Al", 0.8856, 0.8292, 0.2547], ["N", 0.7929, 0.6205, 0.4061], ["N", 0.0076, 0.3971, 0.7751], ["N", 0.2537, 0.1795, 0.5967], ["Al", 0.0555, 0.9269, 0.147], ["Si", 0.6429, 0.5867, 0.3902], ["N", 0.8574, 0.7576, 0.5998], ["Al", 0.9256, 0.4935, 0.8843], ["Si", 0.5869, 0.6055, 0.7358], ["Si", 0.205, 0.1398, 0.7224], ["N", 0.8827, 0.009, 0.909], ["Al", 0.1123, 0.63, 0.0838], ["Al", 0.0079, 0.8499, 0.6382], ["N", 0.5429, 0.6897, 0.3704], ["Si", 0.8259, 0.9093, 0.0079], ["Al", 0.9033, 0.2903, 0.1908], ["Si", 0.4626, 0.3279, 0.0659], ["N", 0.1199, 0.7769, 0.168], ["N", 0.5784, 0.8173, 0.6129]]}, "run_times": ["r²SCAN and HSE06 on the channel's crystal in our DFT code (8 atoms): 8 s on 16 vCPUs (Intel Xeon).", "melt and quench of the insulator on the channel with PET-MAD, 10 runs (302 atoms): 740 to 1,794 s each on 16 vCPUs (AMD EPYC, Intel Xeon).", "r²SCAN relaxation of the stack in our DFT code, 10 runs (398 atoms): 158 to 605 s each on 16 vCPUs (AMD EPYC, Intel Xeon).", "melt, quench and vibrations of the glass with PET-MAD, on its energy's gradient, 6 runs (147 atoms): 5,078 to 6,105 s each on 4 vCPUs (AMD EPYC).", "r²SCAN relaxation of the glass in our DFT code, 6 runs (147 atoms): 90 to 313 s each on 16 vCPUs (AMD EPYC, Intel Xeon).", "levels of the glass in our DFT code, once with HSE06 and twice with dielectric-dependent PBE0, 6 runs (147 atoms): 158 to 411 s each on 16 vCPUs (AMD EPYC, Intel Xeon)."]}